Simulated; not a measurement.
{"material": "amorphous InGaZnO₄", "defect": "P in place of Ga", "method": "These results are calculated by density functional theory, in the hybrid HSE06 unless a key names another functional. The film is modelled by 6 periodic cells, with no surface, which were chosen from 8 for a low energy and a wide gap. First the learned potential PET-MAD-S 1.6 quenched them from the melt at about 60 K/ps, with springs to keep hot anions from pairing. r²SCAN then aged each by keeping whichever of over 100 local disturbances lowered it, and r²SCAN+rVV10 relaxed it to zero stress. Plain r²SCAN then relaxed its atoms once more. Each site is a random Ga atom of a cell. The film only relaxes about the defect, and isn't melted or annealed with it, so an impurity that was there during growth may be bonded otherwise. Our plane-wave PAW DFT code relaxed each charge at fixed volume and spin, first in r²SCAN (500 eV) from distorted starts and from the neighbouring charges' structures, and then in HSE06 (450 eV) from the best of those, at the k-point (¼, ¼, ¼), with Γ too for the band edges. Spin–orbit coupling and zero-point motion are left out. Charged cells have Kumagai and Oba's correction, and vertical levels that of Gake et al., both in our own code, with the film's dielectric constants from perturbation theory in r²SCAN, at Γ in one to three of its cells.", "known_error": "In our tests, mostly on vacancies, H and main-group guests in oxides and nitrides, a site's thermodynamic level in HSE06 moved by 0.05 eV in VASP at the same structures (root mean square), by 0.2 in a cell four times as large, and by 0.2 with 60% more starts, which moved a mean of six sites by 0.1. Most hardly moved, and a few by 1 eV or more. Those starts moved HSE06's vertical levels by 0.4 eV, and formation energies in both HSE06 and r²SCAN by 0.2, apart from two sites in Si₃N₄. Where we compared them, HSE06's gaps of such cells lay from about 1.5 eV under measured ones (SiO₂ and AlN) to about 1 over (Nb₂O₅), so whether a level near an edge is in a real film's gap isn't settled.", "check_against_measurements": "In HSE06, eleven vertical levels in amorphous oxides were 0.9 eV from measured absorption, photoemission and detrapping energies (root mean square), which misses our bar of 0.6, though an absorption also has the attraction that these leave out. The error in a change was 1.2 eV, against 2.1 for predicting none. HSE06's thermodynamic levels in two silicate glasses failed against redox potentials in melts: under 80% of pairs were in order, and changes were worse than predicting none. A melt compensates each charge and these cells don't, and the errors follow the defect's charge, by about 1 eV for each unit.", "definitions": "A level is the Fermi level at which two relaxed charges are equal in energy, whatever barrier lies between them. A vertical level keeps the atoms of its first charge, and has no attraction between electron and hole. Each method's edges are its own highest filled and lowest empty levels of the same cell with nothing added. They can be tail states, and they and the film's own traps can lie on the miscoordinated atoms that a fast quench leaves. U is the level at which a charge gains an electron less that at which it loses one. It is given only at sites where every carrier is on or beside the defect, and the spin on the P changes in both steps with no bond between anions made or broken, so its mean needn't be the difference of the mean levels. A carrier counts as spread if under about half of it lies in a sphere of 15 atoms' volume. So small a cell can't hold a shallow, hydrogen-like state. A state with no unpaired electron is spin-restricted. Each method has its own state of each charge, which is the lowest that it found, except that one with a spread carrier has to be 0.7 eV lower to count, and one with a carrier trapped elsewhere 0.5 eV. Charges that weren't tried can be lower, as the film itself can trap further carriers. A bond is any contact within 0.45 Å of the covalent radii's sum that no third atom bridges at over 80°. Formation energies have the Fermi level at the method's own valence edge, and exchange atoms with black P and α-Ga. They leave out what the glass itself gained, where undoing the defect shows a gain. If the P held all the change, its formal valence would be the charge plus 3. An atom's spin or share is that in its Voronoi cell.", "charges_tried": ["+2", "+1", "0", "−1"], "site": "3 of 6", "place_angstrom": [3.21, 8.13, 0.65], "bonds_of_the_Ga_that_was_there_in_r2scan": "O at 1.82, O at 1.83, O at 1.83, O at 1.87 Å", "the_host_cells_atoms_by_number_of_bonds_in_r2scan": {"Ga": {"4": 9, "5": 6}, "In": {"5": 5, "6": 10}, "O": {"3": 24, "4": 36}, "Zn": {"4": 10, "5": 5}}, "structure_before_relaxing_made_from_the_r2scan_host": {"lattice_angstrom": [[11.193, -0.262, -0.136], [-0.263, 10.803, -0.078], [-0.131, -0.079, 10.673]], "positions_angstrom": {"Ga1": [0.13, 7.38, 0.63], "Ga2": [2.57, 9.74, 6.59], "Ga3": [3.86, 1.04, 4.49], "Ga4": [5.54, 6.13, 0.78], "Ga5": [6.96, 1.76, 7.5], "Ga6": [9.32, 9.32, 11.38], "Ga7": [7.17, 3.53, 2.09], "Ga8": [4.3, 9.15, 3.38], "Ga9": [9.48, 0.46, 6.67], "Ga10": [1.56, 3.1, 3.45], "Ga11": [9.74, 8.74, 3.86], "Ga12": [6.94, 7.1, 3.56], "Ga13": [5.36, 2.3, 10.32], "Ga14": [8.97, 8.47, 6.85], "In15": [2.09, 1.77, 6.79], "In16": [7.76, 2.2, 4.61], "In17": [4.68, 3.79, 7.03], "In18": [1.55, 6.71, 3.29], "In19": [4.29, 6.9, 5.77], "In20": [10.52, 3.91, 1.05], "In21": [4.56, 4.21, 3.6], "In22": [0.8, 10.43, 9.0], "In23": [10.08, 5.67, 8.34], "In24": [3.47, 1.12, 1.37], "In25": [7.38, 5.16, 6.05], "In26": [1.71, 4.87, 6.41], "In27": [4.36, 10.01, 8.98], "In28": [6.05, 9.75, 5.97], "In29": [10.47, 2.58, 8.89], "O30": [6.67, 5.79, 10.16], "O31": [5.87, 8.57, 9.52], "O32": [6.16, 5.68, 4.44], "O33": [0.9, 1.2, 2.87], "O34": [2.98, 0.22, 8.07], "O35": [9.38, 7.53, 10.98], "O36": [10.04, 7.03, 6.79], "O37": [8.85, 4.21, 4.88], "O38": [2.71, 8.86, 9.72], "O39": [5.22, -0.16, 4.45], "O40": [5.42, 5.82, 7.2], "O41": [2.51, 4.77, 2.8], "O42": [8.6, 4.72, 1.95], "O43": [3.66, 4.84, 5.39], "O44": [9.15, 9.92, 8.02], "O45": [8.77, 7.16, 3.83], "O46": [5.62, 4.69, 1.85], "O47": [3.22, 7.77, 4.12], "O48": [0.42, 6.83, 9.6], "O49": [-0.2, 3.56, 3.12], "O50": [3.35, 2.34, 3.22], "O51": [8.77, 1.85, 7.92], "O52": [-0.13, 6.12, 1.99], "O53": [9.45, 4.27, 9.84], "O54": [0.45, 5.91, 4.91], "O55": [8.03, 5.49, 7.95], "O56": [7.86, 10.2, 0.2], "O57": [9.86, 1.55, 5.19], "O58": [4.2, 8.91, 6.79], "O59": [9.37, 9.59, 5.44], "O60": [5.9, 2.95, 8.68], "O61": [3.92, 3.08, 0.32], "O62": [7.15, 2.77, 0.35], "O63": [11.04, 4.04, 7.35], "O64": [5.83, 8.32, 4.36], "O65": [7.58, 0.6, 5.98], "O66": [0.3, 1.29, 7.91], "O67": [6.65, 3.17, 6.26], "O68": [9.58, 9.92, 2.47], "O69": [3.78, 6.37, 0.36], "O70": [10.19, 1.86, 0.18], "O71": [6.25, 0.13, 8.1], "O72": [2.97, 10.47, 2.74], "O73": [1.63, 8.0, 1.54], "O74": [8.46, 1.89, 2.61], "O75": [1.28, 3.08, 5.32], "O76": [-0.26, 9.97, 10.75], "O77": [1.03, 9.05, 7.35], "O78": [1.89, 1.07, 10.51], "O79": [2.33, 6.77, 6.89], "O80": [4.07, 2.02, 6.03], "O81": [2.71, 3.54, 7.93], "O82": [0.37, 8.59, 4.12], "O83": [4.63, 8.82, 1.57], "O84": [7.16, 8.22, 7.02], "O85": [6.14, 2.79, 3.45], "O86": [6.78, 7.31, 1.72], "O87": [5.08, 0.62, 0.07], "O88": [1.14, 3.99, 0.0], "O89": [2.34, 0.1, 5.33], "Zn90": [9.83, 5.36, 3.58], "Zn91": [2.28, 2.82, 9.67], "Zn92": [7.39, 9.79, 8.87], "Zn93": [10.49, 3.36, 5.53], "Zn94": [0.44, 1.03, 1.0], "Zn95": [2.74, 4.76, 0.84], "Zn96": [8.29, 6.26, 0.84], "Zn97": [6.44, 6.92, 8.48], "Zn98": [6.34, 9.05, 0.74], "Zn99": [7.48, 4.16, 9.4], "Zn100": [1.2, 10.24, 3.52], "Zn101": [8.39, 1.27, 0.77], "Zn102": [10.22, 1.29, 3.25], "Zn103": [0.48, 7.66, 5.94], "Zn104": [1.86, 7.53, 8.55], "P105": [3.21, 8.13, 0.65]}}, "gap_in_hse06_ev": 2.7, "gap_in_r2scan_ev": 1.5, "levels": [{"charges": "+2/+1", "above_valence_edge_in_hse06_ev": 2.86, "below_conduction_edge_in_hse06_ev": -0.16, "above_valence_edge_in_r2scan_ev": 1.87, "notes_on_hse06": ["Here it lies above the conduction edge, so charge +1 is at best metastable.", "Here a carrier lies mainly on the film's atoms beyond the defect's first neighbours at charge +1, in a trap that the film has anyway or that the defect made."]}, {"charges": "+1/0", "above_valence_edge_in_hse06_ev": 2.69, "below_conduction_edge_in_hse06_ev": 0.01, "above_valence_edge_in_r2scan_ev": 1.83, "notes_on_hse06": ["Here neither charge is the lowest anywhere in the gap.", "Here a carrier lies mainly on the film's atoms beyond the defect's first neighbours at charge +1 and 0, in a trap that the film has anyway or that the defect made."]}, {"charges": "0/−1", "above_valence_edge_in_hse06_ev": null, "below_conduction_edge_in_hse06_ev": null, "notes_on_hse06": ["Here there is no value, as a carrier is spread over the cell at charge −1."]}, {"charges": "+2/0", "above_valence_edge_in_hse06_ev": 2.78, "below_conduction_edge_in_hse06_ev": -0.08, "above_valence_edge_in_r2scan_ev": 1.85, "notes_on_hse06": ["Here it lies above the conduction edge, so charge 0 is at best metastable.", "Here a carrier lies mainly on the film's atoms beyond the defect's first neighbours at charge 0, in a trap that the film has anyway or that the defect made."]}], "states_in_hse06": [{"charge": "+2", "unpaired_electrons": 0, "lowest_of_the_charges_tried_at_fermi_levels": "throughout the gap", "formation_energy_in_r2scan_ev": -3.5, "correction_included_in_hse06_ev": 0.48, "bonds_of_the_added_P": "O at 1.52, O at 1.53, O at 1.54, O at 1.57 Å", "unpaired_electrons_tried_in_either_method": [0], "starts": {"HSE06": 1, "r²SCAN": 8}, "largest_force_ev_per_angstrom": 0.022, "relaxed_positions_of_atoms_that_moved_over_0.15_angstrom": {"Ga1": [0.13, 7.61, 0.5], "Ga3": [3.86, 1.13, 4.61], "Ga9": [9.37, 0.42, 6.57], "O32": [6.08, 5.86, 4.5], "O34": [3.0, 0.11, 8.19], "O38": [3.0, 8.48, 9.85], "O52": [-0.01, 6.34, 1.87], "O64": [5.93, 8.56, 4.07], "O66": [0.39, 1.36, 8.02], "O72": [2.93, 10.35, 2.65], "O73": [1.99, 7.9, 1.3], "O76": [-0.14, 9.68, 10.79], "O80": [4.07, 1.99, 6.19], "O83": [4.43, 8.66, 1.36], "Zn95": [2.75, 4.62, 0.91], "P105": [3.32, 7.94, 0.57]}}, {"charge": "+1", "unpaired_electrons": 1, "carriers": "some trapped elsewhere in the film", "formation_energy_in_r2scan_ev": -1.63, "correction_included_in_hse06_ev": 0.06, "bonds_of_the_added_P": "O at 1.51, O at 1.53, O at 1.56, O at 1.56 Å", "atoms_with_most_spin": [{"atom": "In22", "spin": 0.42, "from_the_added_atom_angstrom": 4.3, "bonds": "O at 2.15, O at 2.23, O at 2.27, O at 2.27 Å"}], "other_minima": [{"uncorrected_energy_over_this_in_hse06_ev": -0.06, "unpaired_electrons": 1, "carriers": "some spread over the cell"}], "unpaired_electrons_tried_in_either_method": [1], "starts": {"HSE06": 4, "r²SCAN": 16}, "largest_force_ev_per_angstrom": 0.015, "relaxed_positions_of_atoms_that_moved_over_0.15_angstrom": {"Ga1": [0.04, 7.64, 0.61], "Ga2": [2.7, 9.78, 6.51], "Ga3": [3.96, 1.19, 4.51], "Ga4": [4.96, 5.09, 0.2], "Ga6": [8.88, 8.75, 11.77], "Ga7": [6.92, 3.59, 2.05], "Ga10": [1.26, 2.61, 3.58], "Ga11": [9.74, 8.56, 4.1], "Ga13": [5.48, 2.02, 10.07], "In18": [1.65, 6.85, 3.38], "In20": [9.86, 3.31, 1.2], "In21": [4.42, 4.4, 3.5], "In23": [10.06, 5.72, 8.59], "In24": [3.31, 0.98, 1.35], "In25": [7.47, 5.32, 5.94], "In28": [6.15, 9.66, 5.64], "O30": [6.37, 5.65, 10.09], "O31": [5.97, 8.59, 9.33], "O32": [6.11, 5.85, 4.44], "O33": [0.57, 0.97, 2.97], "O35": [9.23, 7.23, 10.61], "O36": [10.15, 7.13, 7.05], "O38": [3.02, 8.6, 9.9], "O39": [5.17, -0.1, 4.27], "O41": [2.73, 5.24, 2.58], "O42": [8.46, 4.65, 1.99], "O45": [8.78, 6.99, 4.16], "O46": [5.62, 4.95, 1.88], "O47": [3.25, 7.92, 4.29], "O48": [0.51, 6.8, 9.72], "O49": [0.16, 3.79, 2.74], "O50": [3.13, 2.27, 3.16], "O51": [8.87, 1.94, 7.81], "O52": [0.0, 6.4, 2.04], "O53": [9.25, 4.16, 9.93], "O56": [7.74, 9.99, 0.37], "O58": [4.37, 9.03, 6.76], "O59": [9.51, 9.6, 5.6], "O60": [5.97, 3.06, 8.6], "O61": [4.24, 3.39, -0.08], "O62": [7.03, 2.55, 0.5], "O64": [5.95, 8.52, 3.9], "O65": [7.41, 0.62, 6.04], "O68": [9.08, 9.65, 2.81], "O69": [3.67, 6.4, -0.05], "O70": [9.99, 1.51, 0.15], "O71": [6.35, 0.56, 8.7], "O72": [2.88, 10.22, 2.55], "O73": [2.06, 7.82, 1.3], "O75": [1.14, 2.99, 5.38], "O76": [-0.46, 9.38, 11.61], "O77": [1.23, 9.02, 7.29], "O78": [1.69, 1.1, 10.63], "O83": [4.49, 8.33, 1.38], "O84": [7.17, 8.13, 6.71], "O85": [6.0, 2.86, 3.47], "O86": [7.45, 7.57, 1.71], "O87": [4.84, 0.57, 0.07], "O88": [0.83, 3.85, -0.18], "Zn90": [9.99, 5.37, 3.6], "Zn91": [2.34, 3.17, 9.79], "Zn92": [7.46, 10.0, 9.08], "Zn93": [10.32, 3.27, 5.82], "Zn94": [0.22, 0.6, 0.99], "Zn95": [1.29, 4.86, 1.38], "Zn96": [8.1, 6.02, 0.64], "Zn98": [6.27, 8.56, 0.56], "Zn99": [7.44, 4.23, 9.16], "Zn101": [8.15, 0.99, 0.97], "Zn102": [9.88, 0.63, 3.47], "P105": [3.33, 7.79, 0.49]}}, {"charge": "0", "unpaired_electrons": 0, "carriers": "some trapped elsewhere in the film", "formation_energy_in_r2scan_ev": 0.2, "bonds_of_the_added_P": "O at 1.51, O at 1.53, O at 1.55, O at 1.56 Å", "trapped_pairs": [{"what": "a pair of electrons", "mainly_on": [{"atom": "In22", "share": 0.39, "from_the_added_atom_angstrom": 4.4, "bonds": "O at 2.26, O at 2.29, Zn at 2.81 Å"}]}], "other_minima": [{"uncorrected_energy_over_this_in_hse06_ev": 0.75, "unpaired_electrons": 0, "carriers": "on or beside the defect"}, {"uncorrected_energy_over_this_in_hse06_ev": 0.84, "unpaired_electrons": 2, "carriers": "some away from the defect"}], "unpaired_electrons_tried_in_either_method": [0, 2], "starts": {"HSE06": 3, "r²SCAN": 37}, "largest_force_ev_per_angstrom": 0.028, "relaxed_positions_of_atoms_that_moved_over_0.15_angstrom": {"Ga1": [0.06, 7.67, 0.63], "Ga2": [2.71, 9.77, 6.5], "Ga3": [3.95, 1.19, 4.58], "Ga4": [5.02, 5.09, 0.22], "Ga6": [8.88, 8.79, 11.82], "Ga10": [1.3, 2.6, 3.59], "Ga11": [9.74, 8.62, 4.06], "Ga12": [7.04, 7.13, 3.44], "Ga13": [5.5, 2.04, 10.07], "In18": [1.67, 6.85, 3.38], "In20": [10.02, 3.39, 1.11], "In21": [4.51, 4.42, 3.51], "In22": [0.44, 10.26, 8.88], "In23": [10.08, 5.73, 8.58], "In25": [7.46, 5.31, 5.95], "In28": [6.15, 9.66, 5.64], "O30": [6.41, 5.67, 10.08], "O31": [5.96, 8.62, 9.32], "O32": [6.13, 5.86, 4.43], "O33": [0.59, 0.98, 2.96], "O35": [9.25, 7.28, 10.62], "O36": [10.13, 7.14, 7.04], "O38": [3.07, 8.57, 9.89], "O39": [5.16, -0.09, 4.28], "O41": [2.82, 5.27, 2.59], "O45": [8.8, 7.03, 4.12], "O46": [5.73, 4.95, 1.88], "O47": [3.26, 7.92, 4.3], "O48": [0.5, 6.85, 9.72], "O49": [0.24, 3.8, 2.75], "O50": [3.19, 2.29, 3.23], "O51": [8.84, 1.96, 7.79], "O52": [0.04, 6.38, 2.03], "O53": [9.26, 4.17, 9.87], "O55": [8.06, 5.65, 7.89], "O56": [7.77, 10.03, 0.36], "O58": [4.38, 9.0, 6.73], "O59": [9.54, 9.61, 5.6], "O60": [5.98, 3.08, 8.59], "O61": [4.29, 3.41, -0.06], "O62": [7.08, 2.59, 0.44], "O64": [5.96, 8.53, 3.88], "O65": [7.41, 0.62, 6.03], "O66": [0.19, 1.3, 7.74], "O68": [8.97, 9.72, 2.84], "O69": [3.7, 6.37, -0.02], "O70": [10.07, 1.53, 0.12], "O71": [6.33, 0.57, 8.67], "O72": [2.9, 10.2, 2.53], "O73": [2.09, 7.81, 1.3], "O74": [8.6, 1.98, 2.6], "O75": [1.17, 2.97, 5.4], "O76": [-0.44, 9.36, 11.85], "O77": [1.24, 8.95, 7.18], "O78": [1.82, 1.37, 10.81], "O79": [2.46, 6.6, 7.07], "O83": [4.52, 8.32, 1.39], "O84": [7.16, 8.12, 6.68], "O86": [7.46, 7.61, 1.7], "O87": [4.91, 0.57, 0.1], "O88": [0.78, 3.96, -0.18], "Zn90": [9.98, 5.39, 3.55], "Zn91": [2.32, 3.1, 9.88], "Zn92": [7.44, 10.02, 9.07], "Zn93": [10.36, 3.29, 5.77], "Zn94": [0.35, 0.56, 0.86], "Zn95": [1.4, 4.87, 1.38], "Zn96": [8.12, 6.06, 0.63], "Zn98": [6.28, 8.61, 0.56], "Zn99": [7.45, 4.24, 9.16], "Zn101": [8.24, 1.05, 0.89], "Zn102": [9.9, 0.69, 3.39], "P105": [3.37, 7.78, 0.49]}}, {"charge": "−1", "unpaired_electrons": 1, "carriers": "some spread over the cell", "bonds_of_the_added_P": "O at 1.51, O at 1.53, O at 1.55, O at 1.56 Å", "atoms_with_most_spin": [{"atom": "In24", "spin": 0.04, "from_the_added_atom_angstrom": 4.2, "bonds": "O at 2.00, O at 2.04, O at 2.06, O at 2.23 Å"}], "unpaired_electrons_tried_in_either_method": [1], "starts": {"HSE06": 1, "r²SCAN": 32}, "largest_force_ev_per_angstrom": 0.012, "relaxed_positions_of_atoms_that_moved_over_0.15_angstrom": {"Ga1": [0.06, 7.68, 0.63], "Ga2": [2.71, 9.77, 6.49], "Ga3": [3.96, 1.21, 4.59], "Ga4": [5.01, 5.09, 0.22], "Ga6": [8.87, 8.79, 11.82], "Ga7": [7.04, 3.58, 2.03], "Ga10": [1.3, 2.61, 3.6], "Ga11": [9.74, 8.62, 4.06], "Ga12": [7.04, 7.14, 3.43], "Ga13": [5.51, 2.03, 10.07], "In18": [1.67, 6.87, 3.38], "In20": [10.02, 3.37, 1.12], "In21": [4.5, 4.41, 3.51], "In22": [0.44, 10.26, 8.88], "In23": [10.08, 5.73, 8.59], "In25": [7.45, 5.32, 5.95], "In28": [6.15, 9.66, 5.63], "O30": [6.41, 5.67, 10.09], "O31": [5.97, 8.61, 9.31], "O32": [6.12, 5.88, 4.43], "O33": [0.59, 0.99, 2.96], "O35": [9.25, 7.29, 10.61], "O36": [10.13, 7.15, 7.05], "O38": [3.07, 8.56, 9.88], "O39": [5.16, -0.08, 4.29], "O41": [2.81, 5.29, 2.59], "O45": [8.8, 7.03, 4.11], "O46": [5.73, 4.96, 1.88], "O47": [3.26, 7.94, 4.3], "O48": [0.51, 6.85, 9.72], "O49": [0.23, 3.82, 2.77], "O50": [3.19, 2.32, 3.25], "O51": [8.84, 1.97, 7.79], "O52": [0.03, 6.39, 2.03], "O53": [9.26, 4.17, 9.88], "O55": [8.06, 5.65, 7.9], "O56": [7.77, 10.03, 0.35], "O58": [4.38, 9.02, 6.74], "O59": [9.54, 9.61, 5.6], "O60": [5.98, 3.08, 8.59], "O61": [4.29, 3.4, -0.05], "O62": [7.08, 2.59, 0.45], "O64": [5.97, 8.56, 3.85], "O65": [7.42, 0.62, 6.02], "O66": [0.18, 1.29, 7.74], "O68": [8.97, 9.73, 2.84], "O69": [3.69, 6.36, -0.02], "O70": [10.07, 1.52, 0.12], "O71": [6.33, 0.57, 8.66], "O72": [2.9, 10.21, 2.52], "O73": [2.09, 7.82, 1.29], "O74": [8.62, 1.99, 2.59], "O75": [1.16, 2.98, 5.41], "O76": [-0.44, 9.36, 11.86], "O77": [1.24, 8.95, 7.16], "O78": [1.83, 1.36, 10.82], "O79": [2.48, 6.6, 7.08], "O80": [4.14, 2.01, 6.19], "O83": [4.52, 8.31, 1.38], "O84": [7.16, 8.11, 6.66], "O86": [7.46, 7.61, 1.7], "O87": [4.92, 0.56, 0.09], "O88": [0.78, 3.96, -0.16], "Zn90": [9.99, 5.38, 3.55], "Zn91": [2.32, 3.09, 9.89], "Zn92": [7.43, 10.02, 9.07], "Zn93": [10.36, 3.3, 5.77], "Zn94": [0.36, 0.56, 0.86], "Zn95": [1.39, 4.88, 1.39], "Zn96": [8.13, 6.06, 0.63], "Zn98": [6.28, 8.62, 0.55], "Zn99": [7.45, 4.24, 9.16], "Zn101": [8.24, 1.05, 0.89], "Zn102": [9.9, 0.69, 3.39], "P105": [3.37, 7.77, 0.48]}}]}